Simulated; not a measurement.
{"material": "amorphous La₀.₇Mg₀.₃O₁.₃₅ on 4H-SiC", "family": "amorphous insulators on GaN and silicon carbide", "design": {"channel": "4H-SiC", "host": "La", "guest": "Mg", "share": 0.3, "nitrogen": 0}, "what": "one periodic stack of amorphous La₀.₇Mg₀.₃O₁.₃₅ and 4H-SiC(0001), with two interfaces", "formula": "La28Mg12C120H24O66Si120", "method": "Quenched from the melt with the learned potential PET-MAD, and partly relaxed in r²SCAN with the channel's inner planes held. The barriers use this stack's line-up, HSE06 edges for the channel, and dielectric-dependent PBE0 edges for the vibrating glass. The channel is two mirrored halves, whose backs are capped with hydrogen and face each other across a gap.", "check_against_measurements": {"summary": "Barriers for holes were compared with 18 photoemission values from three groups, mostly of simple oxides on GaN. A change of insulator within one group's values was 0.63 eV off, against 1.03 eV for predicting no change, but among the metal oxides alone it was hardly better than predicting no change. Barriers for electrons failed the same check (1.6 eV off, no better than no change), and oxynitrides, the interface's own dipole and the other properties are unchecked.", "properties": {"barrier for holes": {"bar": "missed, with an error in a change of 0.63 eV, where 0.5 was allowed and predicting no change gives 1.03", "least_change_taken_as_resolved": "0.65 eV"}}, "failed": {"barrier for electrons": "an error in a change of 1.63 eV, against a bar of 0.50 and 1.60 for predicting no change"}}, "known_limit": "Against 12 measured cases on GaN and SiC, ten of this method's conduction edges were within about 0.8 eV, as often high as low. MgO's was about 3 eV too low, and that of an oxide of Al and Ti 1.5 eV too high. So a change in the barrier for electrons between insulators was no better than predicting none.", "caveats": ["By our own rule, a cell is partly crystallised if its cations' strongest Bragg peak is over half a perfect crystal's. Glassy ones have 0.15 to 0.4 of it, and some lie between.", "The hybrid's gaps of these glasses can miss those of real films by about 2 eV either way. Silica's is 9.9 eV against a measured 8.9 (Afanas'ev and Stesmans, 2000), and MgO's barriers on GaN are 2.3 eV for holes and 0.1 for electrons, against a measured 1.2 and 2.8 (Supardan and colleagues, 2019)."], "quench_ps": 13.8, "partly_crystallised": false, "strongest_bragg_peak_of_the_cations": 0.196, "barriers_ev": {"electrons": -0.792, "holes": 2.843}, "r2scan_gap_at_one_k_point_ev": 1.649, "largest_force_left_ev_angstrom": 0.069, "structure_from_learned_potential": {"lattice_angstrom": [[9.228, 5.328, 0.0], [-9.228, 5.328, 0.0], [0.0, 0.0, 46.614]], "sites_fractional": [["Si", 0.9939, 0.505, 0.5875], ["Si", 0.1654, 0.832, 0.5879], ["Si", 0.0046, 0.0033, 0.5878], ["Si", 0.166, 0.3337, 0.5892], ["Si", 0.3269, 0.6632, 0.5881], ["Si", 0.3347, 0.1695, 0.5877], ["Si", 0.4962, 0.5002, 0.5887], ["Si", 0.6658, 0.833, 0.5873], ["Si", 0.5034, 0.0005, 0.5881], ["Si", 0.6645, 0.3329, 0.5884], ["Si", 0.829, 0.6679, 0.5886], ["Si", 0.8349, 0.1685, 0.5897], ["C", 0.1642, 0.667, 0.5739], ["C", 0.3344, 0.0004, 0.5751], ["C", 0.1685, 0.1699, 0.5743], ["C", 0.3303, 0.4992, 0.5747], ["C", 0.4971, 0.8314, 0.5749], ["C", 0.4995, 0.3349, 0.5746], ["C", 0.6638, 0.6662, 0.5745], ["C", 0.8348, 0.0019, 0.5751], ["C", 0.6683, 0.1671, 0.575], ["C", 0.8278, 0.5011, 0.5742], ["C", 0.999, 0.8332, 0.5749], ["C", 0.9994, 0.3363, 0.5759], ["Si", 0.1663, 0.6667, 0.5337], ["Si", 0.3336, 0.0001, 0.5342], ["Si", 0.1671, 0.1676, 0.5339], ["Si", 0.3326, 0.4996, 0.5341], ["Si", 0.4992, 0.8328, 0.5341], ["Si", 0.5, 0.3338, 0.5341], ["Si", 0.6661, 0.6662, 0.534], ["Si", 0.8337, 0.0006, 0.5343], ["Si", 0.6672, 0.1668, 0.5342], ["Si", 0.8321, 0.5002, 0.5339], ["Si", 0.9996, 0.833, 0.5341], ["Si", 0.9998, 0.3337, 0.5346], ["C", 0.1667, 0.5, 0.5205], ["C", 0.3333, 0.8333, 0.5205], ["C", 0.1667, 1.0, 0.5205], ["C", 0.3333, 0.3333, 0.5205], ["C", 0.5, 0.6667, 0.5205], ["C", 0.5, 0.1667, 0.5205], ["C", 0.6667, 0.5, 0.5205], ["C", 0.8333, 0.8333, 0.5205], ["C", 0.6667, 1.0, 0.5205], ["C", 0.8333, 0.3333, 0.5205], ["C", 0.0, 0.6667, 0.5205], ["C", 0.0, 0.1667, 0.5205], ["Si", 0.1667, 0.5, 0.4799], ["Si", 0.3333, 0.8333, 0.4799], ["Si", 0.1667, 1.0, 0.4799], ["Si", 0.3333, 0.3333, 0.4799], ["Si", 0.5, 0.6667, 0.4799], ["Si", 0.5, 0.1667, 0.4799], ["Si", 0.6667, 0.5, 0.4799], ["Si", 0.8333, 0.8333, 0.4799], ["Si", 0.6667, 1.0, 0.4799], ["Si", 0.8333, 0.3333, 0.4799], ["Si", 0.0, 0.6667, 0.4799], ["Si", 0.0, 0.1667, 0.4799], ["C", 0.1667, 0.6667, 0.4663], ["C", 0.3333, 0.0, 0.4663], ["C", 0.1667, 0.1667, 0.4663], ["C", 0.3333, 0.5, 0.4663], ["C", 0.5, 0.8333, 0.4663], ["C", 0.5, 0.3333, 0.4663], ["C", 0.6667, 0.6667, 0.4663], ["C", 0.8333, 0.0, 0.4663], ["C", 0.6667, 0.1667, 0.4663], ["C", 0.8333, 0.5, 0.4663], ["C", 0.0, 0.8333, 0.4663], ["C", 0.0, 0.3333, 0.4663], ["Si", 0.1667, 0.6667, 0.4258], ["Si", 0.3333, 0.0, 0.4258], ["Si", 0.1667, 0.1667, 0.4258], ["Si", 0.3333, 0.5, 0.4258], ["Si", 0.5, 0.8333, 0.4258], ["Si", 0.5, 0.3333, 0.4258], ["Si", 0.6667, 0.6667, 0.4258], ["Si", 0.8333, 0.0, 0.4258], ["Si", 0.6667, 0.1667, 0.4258], ["Si", 0.8333, 0.5, 0.4258], ["Si", 0.0, 0.8333, 0.4258], ["Si", 0.0, 0.3333, 0.4258], ["C", 1.0, 0.5, 0.4125], ["C", 0.1667, 0.8333, 0.4125], ["C", 0.0, 0.0, 0.4125], ["C", 0.1667, 0.3333, 0.4125], ["C", 0.3333, 0.6667, 0.4125], ["C", 0.3333, 0.1667, 0.4125], ["C", 0.5, 0.5, 0.4125], ["C", 0.6667, 0.8333, 0.4125], ["C", 0.5, 1.0, 0.4125], ["C", 0.6667, 0.3333, 0.4125], ["C", 0.8333, 0.6667, 0.4125], ["C", 0.8333, 0.1667, 0.4125], ["Si", 1.0, 0.5, 0.3718], ["Si", 0.1667, 0.8333, 0.3718], ["Si", 0.0, 0.0, 0.3718], ["Si", 0.1667, 0.3333, 0.3718], ["Si", 0.3333, 0.6667, 0.3718], ["Si", 0.3333, 0.1667, 0.3718], ["Si", 0.5, 0.5, 0.3718], ["Si", 0.6667, 0.8333, 0.3718], ["Si", 0.5, 1.0, 0.3718], ["Si", 0.6667, 0.3333, 0.3718], ["Si", 0.8333, 0.6667, 0.3718], ["Si", 0.8333, 0.1667, 0.3718], ["C", 0.1667, 0.6667, 0.3583], ["C", 0.3333, 0.0, 0.3583], ["C", 0.1667, 0.1667, 0.3583], ["C", 0.3333, 0.5, 0.3583], ["C", 0.5, 0.8333, 0.3583], ["C", 0.5, 0.3333, 0.3583], ["C", 0.6667, 0.6667, 0.3583], ["C", 0.8333, 0.0, 0.3583], ["C", 0.6667, 0.1667, 0.3583], ["C", 0.8333, 0.5, 0.3583], ["C", 0.0, 0.8333, 0.3583], ["C", 0.0, 0.3333, 0.3583], ["H", 0.1667, 0.6667, 0.3354], ["H", 0.3333, 0.0, 0.3354], ["H", 0.1667, 0.1667, 0.3354], ["H", 0.3333, 0.5, 0.3354], ["H", 0.5, 0.8333, 0.3354], ["H", 0.5, 0.3333, 0.3354], ["H", 0.6667, 0.6667, 0.3354], ["H", 0.8333, 0.0, 0.3354], ["H", 0.6667, 0.1667, 0.3354], ["H", 0.8333, 0.5, 0.3354], ["H", 0.0, 0.8333, 0.3354], ["H", 0.0, 0.3333, 0.3354], ["Si", 0.9998, 0.497, 0.9987], ["Si", 0.1686, 0.8346, 0.9973], ["Si", 0.0019, 0.0011, 0.0009], ["Si", 0.1671, 0.336, 0.9995], ["Si", 0.3378, 0.6711, 0.9994], ["Si", 0.335, 0.1695, 0.9999], ["Si", 0.4985, 0.5008, 0.0005], ["Si", 0.6709, 0.8321, 0.0026], ["Si", 0.5028, 0.0016, 0.9989], ["Si", 0.6688, 0.3335, 0.0012], ["Si", 0.8316, 0.6613, 0.9998], ["Si", 0.8338, 0.162, 0.0007], ["C", 0.1674, 0.6671, 0.0119], ["C", 0.3347, 0.0011, 0.0124], ["C", 0.1687, 0.1692, 0.0134], ["C", 0.333, 0.502, 0.0133], ["C", 0.5032, 0.8359, 0.0134], ["C", 0.5008, 0.3341, 0.0135], ["C", 0.667, 0.6633, 0.0144], ["C", 0.836, 0.9993, 0.015], ["C", 0.6676, 0.1659, 0.0135], ["C", 0.8358, 0.4993, 0.0136], ["C", 0.0003, 0.8313, 0.0124], ["C", 0.9999, 0.3321, 0.0133], ["Si", 0.1665, 0.6668, 0.0531], ["Si", 0.3334, 1.0, 0.0534], ["Si", 0.1671, 0.1673, 0.0539], ["Si", 0.333, 0.5004, 0.0539], ["Si", 0.5001, 0.8339, 0.054], ["Si", 0.4999, 0.3333, 0.0541], ["Si", 0.6668, 0.6657, 0.0544], ["Si", 0.834, 0.0001, 0.0547], ["Si", 0.6665, 0.1662, 0.054], ["Si", 0.8342, 0.5002, 0.054], ["Si", 0.0002, 0.8327, 0.0535], ["Si", 0.0001, 0.3334, 0.0538], ["C", 0.1667, 0.5, 0.0674], ["C", 0.3333, 0.8333, 0.0674], ["C", 0.1667, 1.0, 0.0674], ["C", 0.3333, 0.3333, 0.0674], ["C", 0.5, 0.6667, 0.0674], ["C", 0.5, 0.1667, 0.0674], ["C", 0.6667, 0.5, 0.0674], ["C", 0.8333, 0.8333, 0.0674], ["C", 0.6667, 1.0, 0.0674], ["C", 0.8333, 0.3333, 0.0674], ["C", 0.0, 0.6667, 0.0674], ["C", 0.0, 0.1667, 0.0674], ["Si", 0.1667, 0.5, 0.108], ["Si", 0.3333, 0.8333, 0.108], ["Si", 0.1667, 1.0, 0.108], ["Si", 0.3333, 0.3333, 0.108], ["Si", 0.5, 0.6667, 0.108], ["Si", 0.5, 0.1667, 0.108], ["Si", 0.6667, 0.5, 0.108], ["Si", 0.8333, 0.8333, 0.108], ["Si", 0.6667, 1.0, 0.108], ["Si", 0.8333, 0.3333, 0.108], ["Si", 0.0, 0.6667, 0.108], ["Si", 0.0, 0.1667, 0.108], ["C", 0.1667, 0.6667, 0.1216], ["C", 0.3333, 0.0, 0.1216], ["C", 0.1667, 0.1667, 0.1216], ["C", 0.3333, 0.5, 0.1216], ["C", 0.5, 0.8333, 0.1216], ["C", 0.5, 0.3333, 0.1216], ["C", 0.6667, 0.6667, 0.1216], ["C", 0.8333, 0.0, 0.1216], ["C", 0.6667, 0.1667, 0.1216], ["C", 0.8333, 0.5, 0.1216], ["C", 0.0, 0.8333, 0.1216], ["C", 0.0, 0.3333, 0.1216], ["Si", 0.1667, 0.6667, 0.1621], ["Si", 0.3333, 0.0, 0.1621], ["Si", 0.1667, 0.1667, 0.1621], ["Si", 0.3333, 0.5, 0.1621], ["Si", 0.5, 0.8333, 0.1621], ["Si", 0.5, 0.3333, 0.1621], ["Si", 0.6667, 0.6667, 0.1621], ["Si", 0.8333, 0.0, 0.1621], ["Si", 0.6667, 0.1667, 0.1621], ["Si", 0.8333, 0.5, 0.1621], ["Si", 0.0, 0.8333, 0.1621], ["Si", 0.0, 0.3333, 0.1621], ["C", 1.0, 0.5, 0.1754], ["C", 0.1667, 0.8333, 0.1754], ["C", 0.0, 0.0, 0.1754], ["C", 0.1667, 0.3333, 0.1754], ["C", 0.3333, 0.6667, 0.1754], ["C", 0.3333, 0.1667, 0.1754], ["C", 0.5, 0.5, 0.1754], ["C", 0.6667, 0.8333, 0.1754], ["C", 0.5, 1.0, 0.1754], ["C", 0.6667, 0.3333, 0.1754], ["C", 0.8333, 0.6667, 0.1754], ["C", 0.8333, 0.1667, 0.1754], ["Si", 1.0, 0.5, 0.2161], ["Si", 0.1667, 0.8333, 0.2161], ["Si", 0.0, 0.0, 0.2161], ["Si", 0.1667, 0.3333, 0.2161], ["Si", 0.3333, 0.6667, 0.2161], ["Si", 0.3333, 0.1667, 0.2161], ["Si", 0.5, 0.5, 0.2161], ["Si", 0.6667, 0.8333, 0.2161], ["Si", 0.5, 1.0, 0.2161], ["Si", 0.6667, 0.3333, 0.2161], ["Si", 0.8333, 0.6667, 0.2161], ["Si", 0.8333, 0.1667, 0.2161], ["C", 0.1667, 0.6667, 0.2296], ["C", 0.3333, 0.0, 0.2296], ["C", 0.1667, 0.1667, 0.2296], ["C", 0.3333, 0.5, 0.2296], ["C", 0.5, 0.8333, 0.2296], ["C", 0.5, 0.3333, 0.2296], ["C", 0.6667, 0.6667, 0.2296], ["C", 0.8333, 0.0, 0.2296], ["C", 0.6667, 0.1667, 0.2296], ["C", 0.8333, 0.5, 0.2296], ["C", 0.0, 0.8333, 0.2296], ["C", 0.0, 0.3333, 0.2296], ["H", 0.1667, 0.6667, 0.2525], ["H", 0.3333, 0.0, 0.2525], ["H", 0.1667, 0.1667, 0.2525], ["H", 0.3333, 0.5, 0.2525], ["H", 0.5, 0.8333, 0.2525], ["H", 0.5, 0.3333, 0.2525], ["H", 0.6667, 0.6667, 0.2525], ["H", 0.8333, 0.0, 0.2525], ["H", 0.6667, 0.1667, 0.2525], ["H", 0.8333, 0.5, 0.2525], ["H", 0.0, 0.8333, 0.2525], ["H", 0.0, 0.3333, 0.2525], ["La", 0.873, 0.8135, 0.7147], ["Mg", 0.71, 0.0207, 0.7162], ["O", 0.7923, 0.6631, 0.861], ["O", 0.1691, 0.8322, 0.6233], ["O", 0.8874, 0.0559, 0.7839], ["La", 0.8281, 0.2369, 0.7941], ["O", 0.1525, 0.0848, 0.9081], ["O", 0.8184, 0.6512, 0.9643], ["O", 0.4131, 0.6467, 0.902], ["La", 0.8451, 0.9753, 0.6541], ["O", 0.4199, 0.3201, 0.687], ["O", 0.2129, 0.1916, 0.7548], ["O", 0.7704, 0.8247, 0.9117], ["Mg", 0.8206, 0.8221, 0.8356], ["La", 0.489, 0.7905, 0.6571], ["O", 0.8242, 0.6721, 0.624], ["O", 0.6542, 0.7166, 0.682], ["O", 0.145, 0.3461, 0.6924], ["O", 0.0101, 0.9727, 0.8489], ["Mg", 0.852, 0.8332, 0.949], ["O", 0.0172, 0.2939, 0.8998], ["O", 0.4907, 0.4975, 0.6235], ["O", 0.6619, 0.3268, 0.6233], ["La", 0.0675, 0.9823, 0.7874], ["O", 0.3288, 0.9759, 0.8718], ["O", 0.8267, 0.1464, 0.9659], ["O", 0.9945, 0.4823, 0.9635], ["O", 0.9856, 0.5259, 0.6221], ["Mg", 0.5603, 0.64, 0.7201], ["La", 0.3082, 0.4266, 0.7936], ["La", 0.9082, 0.0436, 0.8892], ["La", 0.3597, 0.8498, 0.8277], ["O", 0.639, 0.8255, 0.8406], ["La", 0.1861, 0.5254, 0.9312], ["O", 0.9029, 0.0427, 0.707], ["La", 0.0295, 0.233, 0.7353], ["O", 0.3801, 0.5003, 0.7389], ["O", 0.1652, 0.3307, 0.6248], ["La", 0.8157, 0.4234, 0.721], ["O", 0.0412, 0.7995, 0.7474], ["La", 0.0485, 0.7777, 0.8759], ["O", 0.7904, 0.2, 0.7414], ["La", 0.3412, 0.0235, 0.9315], ["O", 0.2613, 0.1827, 0.8118], ["O", 0.0031, 0.0044, 0.9658], ["La", 0.4444, 0.1708, 0.7829], ["O", 0.0334, 0.899, 0.6766], ["La", 0.6264, 0.47, 0.9347], ["O", 0.7961, 0.7444, 0.7966], ["La", 0.5223, 0.612, 0.8653], ["La", 0.0716, 0.4483, 0.8565], ["O", 0.0202, 0.0148, 0.6226], ["O", 0.5025, 0.2289, 0.7372], ["O", 0.3482, 0.0086, 0.6793], ["O", 0.6863, 0.8286, 0.9679], ["La", 0.2714, 0.1929, 0.86], ["La", 0.1803, 0.8104, 0.704], ["Mg", 0.4947, 0.1849, 0.6963], ["La", 0.0924, 0.6335, 0.7797], ["O", 0.5085, 0.0022, 0.6239], ["O", 0.098, 0.6757, 0.8361], ["La", 0.7326, 0.4807, 0.8294], ["La", 0.6392, 0.4892, 0.6561], ["O", 0.5744, 0.2441, 0.9128], ["O", 0.3787, 0.6876, 0.7973], ["Mg", 0.7163, 0.5692, 0.7713], ["O", 0.072, 0.4079, 0.8022], ["O", 0.2947, 0.431, 0.8481], ["O", 0.1668, 0.3377, 0.9642], ["Mg", 0.6794, 0.1778, 0.6472], ["O", 0.6744, 0.3402, 0.9661], ["O", 0.8347, 0.1671, 0.6253], ["O", 0.5735, 0.0721, 0.8112], ["O", 0.0778, 0.5062, 0.7382], ["O", 0.9716, 0.6167, 0.6835], ["O", 0.3299, 0.177, 0.9641], ["Mg", 0.2436, 0.5276, 0.7162], ["O", 0.2872, 0.6744, 0.6884], ["Mg", 0.9956, 0.7349, 0.6466], ["O", 0.6989, 0.0602, 0.9012], ["La", 0.2124, 0.1952, 0.6603], ["O", 0.6889, 0.304, 0.6815], ["O", 0.3518, 0.6826, 0.9643], ["La", 0.6397, 0.8469, 0.786], ["O", 0.5293, 0.3362, 0.8574], ["O", 0.6571, 0.0182, 0.6763], ["O", 0.8183, 0.3224, 0.8447], ["O", 0.3362, 0.1653, 0.6231], ["La", 0.5954, 0.1534, 0.8687], ["La", 0.1117, 0.4838, 0.6536], ["O", 0.4955, 0.5005, 0.9653], ["Mg", 0.3372, 0.9973, 0.6381], ["O", 0.5058, 0.0032, 0.9633], ["La", 0.5625, 0.8474, 0.932], ["O", 0.5439, 0.4369, 0.7944], ["O", 0.6643, 0.8335, 0.6223], ["O", 0.7009, 0.573, 0.7306], ["O", 0.3116, 0.6528, 0.6232], ["O", 0.0631, 0.593, 0.8956], ["La", 0.8098, 0.2765, 0.9327], ["O", 0.6442, 0.834, 0.7376], ["Mg", 0.1547, 0.1692, 0.9464], ["Mg", 0.3831, 0.322, 0.7285], ["O", 0.1798, 0.8467, 0.9622], ["O", 0.2589, 0.9158, 0.7929], ["O", 0.8323, 0.4717, 0.7808]]}, "structure_after_r2scan": {"lattice_angstrom": [[9.228, 5.328, 0.0], [-9.228, 5.328, 0.0], [0.0, 0.0, 46.614]], "sites_fractional": [["Si", 0.9938, 0.5048, 0.5872], ["Si", 0.165, 0.8309, 0.5874], ["Si", 0.004, 0.002, 0.5873], ["Si", 0.1664, 0.3328, 0.5884], ["Si", 0.3272, 0.6626, 0.5876], ["Si", 0.3346, 0.1685, 0.5874], ["Si", 0.4963, 0.4991, 0.5883], ["Si", 0.6646, 0.8319, 0.5871], ["Si", 0.5031, 0.9998, 0.5876], ["Si", 0.6645, 0.3321, 0.5879], ["Si", 0.8284, 0.667, 0.5883], ["Si", 0.8352, 0.1682, 0.5892], ["C", 0.1643, 0.6662, 0.5737], ["C", 0.334, 0.9997, 0.5749], ["C", 0.1682, 0.1685, 0.5741], ["C", 0.3309, 0.4988, 0.5745], ["C", 0.4969, 0.8309, 0.5746], ["C", 0.4993, 0.3338, 0.5744], ["C", 0.6635, 0.6658, 0.5744], ["C", 0.8342, 0.0009, 0.575], ["C", 0.6682, 0.1665, 0.5747], ["C", 0.8278, 0.5005, 0.574], ["C", 0.9987, 0.8323, 0.5747], ["C", 0.9996, 0.3361, 0.5757], ["Si", 0.1662, 0.6665, 0.5337], ["Si", 0.3335, 0.9999, 0.5341], ["Si", 0.1672, 0.1674, 0.5338], ["Si", 0.3328, 0.4995, 0.534], ["Si", 0.4991, 0.8326, 0.5339], ["Si", 0.4999, 0.3336, 0.534], ["Si", 0.666, 0.6661, 0.534], ["Si", 0.8335, 0.0004, 0.5342], ["Si", 0.6672, 0.1666, 0.5341], ["Si", 0.832, 0.5001, 0.5339], ["Si", 0.9994, 0.8327, 0.534], ["Si", 0.9999, 0.3338, 0.5344], ["C", 0.1667, 0.5, 0.5205], ["C", 0.3333, 0.8333, 0.5205], ["C", 0.1667, 1.0, 0.5205], ["C", 0.3333, 0.3333, 0.5205], ["C", 0.5, 0.6667, 0.5205], ["C", 0.5, 0.1667, 0.5205], ["C", 0.6667, 0.5, 0.5205], ["C", 0.8333, 0.8333, 0.5205], ["C", 0.6667, 1.0, 0.5205], ["C", 0.8333, 0.3333, 0.5205], ["C", 0.0, 0.6667, 0.5205], ["C", 0.0, 0.1667, 0.5205], ["Si", 0.1667, 0.5, 0.4799], ["Si", 0.3333, 0.8333, 0.4799], ["Si", 0.1667, 1.0, 0.4799], ["Si", 0.3333, 0.3333, 0.4799], ["Si", 0.5, 0.6667, 0.4799], ["Si", 0.5, 0.1667, 0.4799], ["Si", 0.6667, 0.5, 0.4799], ["Si", 0.8333, 0.8333, 0.4799], ["Si", 0.6667, 1.0, 0.4799], ["Si", 0.8333, 0.3333, 0.4799], ["Si", 0.0, 0.6667, 0.4799], ["Si", 0.0, 0.1667, 0.4799], ["C", 0.1667, 0.6667, 0.4663], ["C", 0.3333, 0.0, 0.4663], ["C", 0.1667, 0.1667, 0.4663], ["C", 0.3333, 0.5, 0.4663], ["C", 0.5, 0.8333, 0.4663], ["C", 0.5, 0.3333, 0.4663], ["C", 0.6667, 0.6667, 0.4663], ["C", 0.8333, 0.0, 0.4663], ["C", 0.6667, 0.1667, 0.4663], ["C", 0.8333, 0.5, 0.4663], ["C", 0.0, 0.8333, 0.4663], ["C", 0.0, 0.3333, 0.4663], ["Si", 0.1667, 0.6667, 0.4258], ["Si", 0.3333, 0.0, 0.4258], ["Si", 0.1667, 0.1667, 0.4258], ["Si", 0.3333, 0.5, 0.4258], ["Si", 0.5, 0.8333, 0.4258], ["Si", 0.5, 0.3333, 0.4258], ["Si", 0.6667, 0.6667, 0.4258], ["Si", 0.8333, 0.0, 0.4258], ["Si", 0.6667, 0.1667, 0.4258], ["Si", 0.8333, 0.5, 0.4258], ["Si", 0.0, 0.8333, 0.4258], ["Si", 0.0, 0.3333, 0.4258], ["C", 1.0, 0.5, 0.4125], ["C", 0.1667, 0.8333, 0.4125], ["C", 0.0, 0.0, 0.4125], ["C", 0.1667, 0.3333, 0.4125], ["C", 0.3333, 0.6667, 0.4125], ["C", 0.3333, 0.1667, 0.4125], ["C", 0.5, 0.5, 0.4125], ["C", 0.6667, 0.8333, 0.4125], ["C", 0.5, 1.0, 0.4125], ["C", 0.6667, 0.3333, 0.4125], ["C", 0.8333, 0.6667, 0.4125], ["C", 0.8333, 0.1667, 0.4125], ["Si", 1.0, 0.5, 0.3718], ["Si", 0.1667, 0.8333, 0.3718], ["Si", 0.0, 0.0, 0.3718], ["Si", 0.1667, 0.3333, 0.3718], ["Si", 0.3333, 0.6667, 0.3718], ["Si", 0.3333, 0.1667, 0.3718], ["Si", 0.5, 0.5, 0.3718], ["Si", 0.6667, 0.8333, 0.3718], ["Si", 0.5, 1.0, 0.3718], ["Si", 0.6667, 0.3333, 0.3718], ["Si", 0.8333, 0.6667, 0.3718], ["Si", 0.8333, 0.1667, 0.3718], ["C", 0.1667, 0.6667, 0.3583], ["C", 0.3333, 0.0, 0.3583], ["C", 0.1667, 0.1667, 0.3583], ["C", 0.3333, 0.5, 0.3583], ["C", 0.5, 0.8333, 0.3583], ["C", 0.5, 0.3333, 0.3583], ["C", 0.6667, 0.6667, 0.3583], ["C", 0.8333, 0.0, 0.3583], ["C", 0.6667, 0.1667, 0.3583], ["C", 0.8333, 0.5, 0.3583], ["C", 0.0, 0.8333, 0.3583], ["C", 0.0, 0.3333, 0.3583], ["H", 0.1667, 0.6667, 0.3354], ["H", 0.3333, 0.0, 0.3354], ["H", 0.1667, 0.1667, 0.3354], ["H", 0.3333, 0.5, 0.3354], ["H", 0.5, 0.8333, 0.3354], ["H", 0.5, 0.3333, 0.3354], ["H", 0.6667, 0.6667, 0.3354], ["H", 0.8333, 0.0, 0.3354], ["H", 0.6667, 0.1667, 0.3354], ["H", 0.8333, 0.5, 0.3354], ["H", 0.0, 0.8333, 0.3354], ["H", 0.0, 0.3333, 0.3354], ["Si", 0.9986, 0.4959, 0.9985], ["Si", 0.1678, 0.834, 0.9974], ["Si", 0.0018, 0.001, 0.001], ["Si", 0.1669, 0.3358, 0.9998], ["Si", 0.337, 0.6703, 0.9993], ["Si", 0.3352, 0.1694, 0.0003], ["Si", 0.498, 0.5005, 0.0009], ["Si", 0.671, 0.8315, 0.0026], ["Si", 0.5034, 0.0013, 0.9988], ["Si", 0.6681, 0.3337, 0.0013], ["Si", 0.8315, 0.6608, 0.0001], ["Si", 0.8339, 0.1613, 0.0009], ["C", 0.1666, 0.6664, 0.0116], ["C", 0.3349, 0.0006, 0.0122], ["C", 0.1686, 0.1689, 0.0134], ["C", 0.3326, 0.5019, 0.0134], ["C", 0.503, 0.8352, 0.0132], ["C", 0.5007, 0.334, 0.0137], ["C", 0.6669, 0.6631, 0.0145], ["C", 0.8359, 0.9988, 0.015], ["C", 0.6678, 0.1661, 0.0133], ["C", 0.8355, 0.4988, 0.0136], ["C", 0.0001, 0.8313, 0.0124], ["C", 0.9997, 0.3317, 0.0133], ["Si", 0.1663, 0.6665, 0.053], ["Si", 0.3335, 0.9998, 0.0533], ["Si", 0.1669, 0.1672, 0.054], ["Si", 0.3328, 0.5004, 0.0539], ["Si", 0.5001, 0.8338, 0.0539], ["Si", 0.4999, 0.3333, 0.0542], ["Si", 0.6667, 0.6656, 0.0545], ["Si", 0.834, 1.0, 0.0547], ["Si", 0.6665, 0.1662, 0.0539], ["Si", 0.8342, 0.5, 0.054], ["Si", 0.0, 0.8325, 0.0535], ["Si", 1.0, 0.3333, 0.0538], ["C", 0.1667, 0.5, 0.0674], ["C", 0.3333, 0.8333, 0.0674], ["C", 0.1667, 1.0, 0.0674], ["C", 0.3333, 0.3333, 0.0674], ["C", 0.5, 0.6667, 0.0674], ["C", 0.5, 0.1667, 0.0674], ["C", 0.6667, 0.5, 0.0674], ["C", 0.8333, 0.8333, 0.0674], ["C", 0.6667, 1.0, 0.0674], ["C", 0.8333, 0.3333, 0.0674], ["C", 0.0, 0.6667, 0.0674], ["C", 0.0, 0.1667, 0.0674], ["Si", 0.1667, 0.5, 0.108], ["Si", 0.3333, 0.8333, 0.108], ["Si", 0.1667, 1.0, 0.108], ["Si", 0.3333, 0.3333, 0.108], ["Si", 0.5, 0.6667, 0.108], ["Si", 0.5, 0.1667, 0.108], ["Si", 0.6667, 0.5, 0.108], ["Si", 0.8333, 0.8333, 0.108], ["Si", 0.6667, 1.0, 0.108], ["Si", 0.8333, 0.3333, 0.108], ["Si", 0.0, 0.6667, 0.108], ["Si", 0.0, 0.1667, 0.108], ["C", 0.1667, 0.6667, 0.1216], ["C", 0.3333, 0.0, 0.1216], ["C", 0.1667, 0.1667, 0.1216], ["C", 0.3333, 0.5, 0.1216], ["C", 0.5, 0.8333, 0.1216], ["C", 0.5, 0.3333, 0.1216], ["C", 0.6667, 0.6667, 0.1216], ["C", 0.8333, 0.0, 0.1216], ["C", 0.6667, 0.1667, 0.1216], ["C", 0.8333, 0.5, 0.1216], ["C", 0.0, 0.8333, 0.1216], ["C", 0.0, 0.3333, 0.1216], ["Si", 0.1667, 0.6667, 0.1621], ["Si", 0.3333, 0.0, 0.1621], ["Si", 0.1667, 0.1667, 0.1621], ["Si", 0.3333, 0.5, 0.1621], ["Si", 0.5, 0.8333, 0.1621], ["Si", 0.5, 0.3333, 0.1621], ["Si", 0.6667, 0.6667, 0.1621], ["Si", 0.8333, 0.0, 0.1621], ["Si", 0.6667, 0.1667, 0.1621], ["Si", 0.8333, 0.5, 0.1621], ["Si", 0.0, 0.8333, 0.1621], ["Si", 0.0, 0.3333, 0.1621], ["C", 1.0, 0.5, 0.1754], ["C", 0.1667, 0.8333, 0.1754], ["C", 0.0, 0.0, 0.1754], ["C", 0.1667, 0.3333, 0.1754], ["C", 0.3333, 0.6667, 0.1754], ["C", 0.3333, 0.1667, 0.1754], ["C", 0.5, 0.5, 0.1754], ["C", 0.6667, 0.8333, 0.1754], ["C", 0.5, 1.0, 0.1754], ["C", 0.6667, 0.3333, 0.1754], ["C", 0.8333, 0.6667, 0.1754], ["C", 0.8333, 0.1667, 0.1754], ["Si", 1.0, 0.5, 0.2161], ["Si", 0.1667, 0.8333, 0.2161], ["Si", 0.0, 0.0, 0.2161], ["Si", 0.1667, 0.3333, 0.2161], ["Si", 0.3333, 0.6667, 0.2161], ["Si", 0.3333, 0.1667, 0.2161], ["Si", 0.5, 0.5, 0.2161], ["Si", 0.6667, 0.8333, 0.2161], ["Si", 0.5, 1.0, 0.2161], ["Si", 0.6667, 0.3333, 0.2161], ["Si", 0.8333, 0.6667, 0.2161], ["Si", 0.8333, 0.1667, 0.2161], ["C", 0.1667, 0.6667, 0.2296], ["C", 0.3333, 0.0, 0.2296], ["C", 0.1667, 0.1667, 0.2296], ["C", 0.3333, 0.5, 0.2296], ["C", 0.5, 0.8333, 0.2296], ["C", 0.5, 0.3333, 0.2296], ["C", 0.6667, 0.6667, 0.2296], ["C", 0.8333, 0.0, 0.2296], ["C", 0.6667, 0.1667, 0.2296], ["C", 0.8333, 0.5, 0.2296], ["C", 0.0, 0.8333, 0.2296], ["C", 0.0, 0.3333, 0.2296], ["H", 0.1667, 0.6667, 0.2525], ["H", 0.3333, 0.0, 0.2525], ["H", 0.1667, 0.1667, 0.2525], ["H", 0.3333, 0.5, 0.2525], ["H", 0.5, 0.8333, 0.2525], ["H", 0.5, 0.3333, 0.2525], ["H", 0.6667, 0.6667, 0.2525], ["H", 0.8333, 0.0, 0.2525], ["H", 0.6667, 0.1667, 0.2525], ["H", 0.8333, 0.5, 0.2525], ["H", 0.0, 0.8333, 0.2525], ["H", 0.0, 0.3333, 0.2525], ["La", 0.8713, 0.8004, 0.7121], ["Mg", 0.7083, 0.0142, 0.7157], ["O", 0.7982, 0.6646, 0.8602], ["O", 0.1687, 0.8307, 0.6229], ["O", 0.8849, 0.0502, 0.7829], ["La", 0.8275, 0.2335, 0.7931], ["O", 0.1565, 0.0921, 0.9082], ["O", 0.8197, 0.6501, 0.9645], ["O", 0.4196, 0.6274, 0.9044], ["La", 0.8423, 0.9717, 0.6531], ["O", 0.4145, 0.3063, 0.6863], ["O", 0.2119, 0.1835, 0.7539], ["O", 0.7776, 0.8256, 0.912], ["Mg", 0.8162, 0.8221, 0.8355], ["La", 0.4848, 0.7934, 0.657], ["O", 0.8224, 0.6708, 0.6237], ["O", 0.6505, 0.7119, 0.6813], ["O", 0.1356, 0.3358, 0.6912], ["O", 0.0037, 0.9777, 0.8489], ["Mg", 0.8557, 0.8323, 0.9496], ["O", 0.0101, 0.2991, 0.8994], ["O", 0.4914, 0.4947, 0.6232], ["O", 0.6619, 0.3252, 0.6229], ["La", 0.0647, 0.9769, 0.7864], ["O", 0.3286, 0.983, 0.8682], ["O", 0.8279, 0.1425, 0.9661], ["O", 0.9908, 0.4789, 0.9632], ["O", 0.9849, 0.5254, 0.6219], ["Mg", 0.5544, 0.6349, 0.7193], ["La", 0.3054, 0.4247, 0.7928], ["La", 0.9112, 0.0459, 0.891], ["La", 0.3626, 0.8489, 0.8264], ["O", 0.625, 0.8086, 0.8391], ["La", 0.183, 0.5202, 0.9319], ["O", 0.899, 0.0304, 0.7071], ["La", 0.0266, 0.2231, 0.7346], ["O", 0.3738, 0.4907, 0.7377], ["O", 0.1652, 0.3281, 0.6241], ["La", 0.8127, 0.418, 0.7206], ["O", 0.0371, 0.7922, 0.7472], ["La", 0.053, 0.7819, 0.8743], ["O", 0.7887, 0.1936, 0.7409], ["La", 0.3407, 0.0239, 0.9329], ["O", 0.2594, 0.1792, 0.8111], ["O", 0.005, 0.0052, 0.9657], ["La", 0.4435, 0.1695, 0.7827], ["O", 0.044, 0.9035, 0.6758], ["La", 0.6251, 0.4758, 0.9354], ["O", 0.8001, 0.7449, 0.796], ["La", 0.5206, 0.5993, 0.8656], ["La", 0.0708, 0.4506, 0.8561], ["O", 0.0192, 0.0119, 0.6223], ["O", 0.5024, 0.222, 0.7368], ["O", 0.3585, 0.9913, 0.6789], ["O", 0.6889, 0.8273, 0.968], ["La", 0.2687, 0.191, 0.8592], ["La", 0.18, 0.8045, 0.7036], ["Mg", 0.4945, 0.1758, 0.6957], ["La", 0.0926, 0.6307, 0.779], ["O", 0.5085, 0.0011, 0.6234], ["O", 0.0911, 0.6732, 0.8341], ["La", 0.7353, 0.4827, 0.8287], ["La", 0.638, 0.4846, 0.6552], ["O", 0.5731, 0.2457, 0.912], ["O", 0.3678, 0.6834, 0.7946], ["Mg", 0.7168, 0.5683, 0.7706], ["O", 0.0703, 0.401, 0.8015], ["O", 0.2912, 0.4316, 0.8472], ["O", 0.1668, 0.3376, 0.9643], ["Mg", 0.6797, 0.1752, 0.6463], ["O", 0.6698, 0.3391, 0.966], ["O", 0.8373, 0.1681, 0.6249], ["O", 0.5736, 0.0682, 0.8096], ["O", 0.0747, 0.5012, 0.7376], ["O", 0.9585, 0.6194, 0.6843], ["O", 0.3314, 0.1778, 0.9644], ["Mg", 0.2369, 0.5171, 0.7151], ["O", 0.2808, 0.6642, 0.6874], ["Mg", 0.9953, 0.7334, 0.6459], ["O", 0.691, 0.0522, 0.9009], ["La", 0.2077, 0.1892, 0.6593], ["O", 0.6894, 0.2997, 0.6811], ["O", 0.3491, 0.6818, 0.964], ["La", 0.6365, 0.841, 0.7848], ["O", 0.5284, 0.3416, 0.8566], ["O", 0.6613, 0.0178, 0.6756], ["O", 0.816, 0.3213, 0.8437], ["O", 0.3364, 0.1628, 0.6229], ["La", 0.5949, 0.1556, 0.8688], ["La", 0.1111, 0.4772, 0.6518], ["O", 0.4932, 0.5006, 0.9658], ["Mg", 0.3367, 0.9942, 0.6377], ["O", 0.5082, 0.0034, 0.963], ["La", 0.5616, 0.839, 0.9327], ["O", 0.5423, 0.4408, 0.7936], ["O", 0.6606, 0.8324, 0.6222], ["O", 0.6935, 0.5657, 0.73], ["O", 0.3117, 0.6519, 0.6229], ["O", 0.0895, 0.612, 0.8938], ["La", 0.798, 0.267, 0.9341], ["O", 0.6296, 0.8268, 0.7373], ["Mg", 0.1576, 0.1706, 0.9472], ["Mg", 0.3832, 0.3153, 0.7277], ["O", 0.1775, 0.8471, 0.9622], ["O", 0.2612, 0.9145, 0.7915], ["O", 0.8284, 0.4655, 0.78]]}, "definitions": "The barrier for holes is the channel's valence edge less the insulator's, and that for electrons is the insulator's conduction edge less the channel's. By our own rule, the glass's valence edge passes over one filled level for every 20 anions, which in oxides usually puts it 0.2 to 0.7 eV under the highest, and with nitrogen can put it further. Its conduction edge passes over up to as many empty levels that are spread over fewer than ten atoms.", "run_times": ["r²SCAN and HSE06 on the channel's crystal (8 atoms): 8 s on 16 vCPUs (Intel Xeon).", "melt, quench and vibrations of the glass with PET-MAD, 6 runs (101 atoms): 1,826 to 1,907 s each on 4 vCPUs (AMD EPYC).", "r²SCAN relaxation of the glass in the DFT code, 6 runs (101 atoms): 114 to 884 s each on 16 vCPUs (AMD EPYC, Intel Xeon).", "levels of the glass in the DFT code, once with HSE06 and twice with dielectric-dependent PBE0, 6 runs (101 atoms): 288 to 979 s each on 16 vCPUs (AMD EPYC, Intel Xeon).", "melt and quench of the insulator on the channel with PET-MAD, 10 runs (274 atoms): 724 to 2,111 s each on 16 vCPUs (AMD EPYC, Intel Xeon).", "r²SCAN relaxation of the stack in the DFT code, 10 runs (370 atoms): 243 to 831 s each on 16 vCPUs (AMD EPYC, Intel Xeon)."]}